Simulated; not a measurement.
{"formula": "La4Si2O7S3", "space_group": "I4_1/amd", "property": "point defect", "of": {"defect": "N on S's site", "site": ["S", "4b", 0, 0.25, 0.375]}, "method": {"name": "r²SCAN supercell at one k-point, searched from several starting structures in PBEsol, corrected for its size, and set against HSE06's band edges", "program": "VASP 6.6.1, with our DFT code for the band edges and the permittivity, and pydefect 0.10.1 for the correction", "known_error": "Twenty-four acceptors' levels were 0.26 eV from measured ones on average, and mostly too deep; formation energies were 0.5 eV off for Schottky and Frenkel pairs, nearly all in halides, and a like calculation of neutral oxygen vacancies was 0.8 eV off."}, "notes": ["Only the nearest neighbours are listed, so longer bonds may be left out.", "The remaining notes are on the crystal's structure and ground state.", "The gap in r²SCAN is typically 20 to 30% too narrow, by our tests."], "caution": "Some of these results are doubtful; see the notes after them.", "values": {"stable_charges": null, "transition_levels": null, "formation_energy_with_fermi_level_at_valence_band_top_eV": null, "formation_energy_with_fermi_level_in_mid_gap_eV": null}, "structure": {"origin_choice": 2, "cell": {"a": 12.159, "c": 14.443}, "sites": [["La", "16g", 0.1709, 0.4209, 0.875], ["La", "16h", 0, 0.0124, 0.3424], ["Si", "16h", 0, 0.1266, 0.0977], ["O", "8e", 0, 0.25, 0.1435], ["O", "16h", 0, 0.0264, 0.1742], ["O", "32i", 0.1164, 0.11, 0.044], ["S", "4a", 0, 0.75, 0.125], ["S", "4b", 0, 0.25, 0.375], ["S", "16f", 0.3506, 0, 0]], "relaxed_in": "r²SCAN", "starting_structure": "a measured one from the Crystallography Open Database"}, "ground_state": {"method": "r²SCAN", "program": "our DFT code", "energy_above_hull_meV_per_atom": 0, "magnetic_order": "none"}, "notes_on_the_results": {"notes": ["Charges from +1 to −1 were calculated, in a supercell of 64 atoms whose images lie 11.2 Å apart. There, at one mean-value k-point, away from Γ, VASP relaxed eleven defect structures with PBEsol, and then, with r²SCAN, the best at each charge that the defect held. A relaxation stops, often at its first step in the second functional, once it is predicted to gain under 4 meV more in the first or 8 meV in the second, and that gain is counted. One that runs out of steps may have up to 50 meV left. The size correction (after Kumagai and Oba) uses a static permittivity of 17.3 to 18.4 by axis. Of three sites it is on the one that is lowest at a charge of −1, by 0.19 and 0.87 eV in PBEsol. Its other charges were started only there, and on another site its levels may differ.", "The band edges are HSE06's, by our DFT code, 3.7 eV apart. Aligned by the mean electrostatic potential, HSE06's valence-band top lies 0.42 eV below r²SCAN's, and its conduction-band bottom 0.32 eV above r²SCAN's, whose gap is 3.01 eV with the supercell's settings. Unless it is said below, a deep level stays put while those edges move, so its depth changes by that edge's shift.", "The defect's levels aren't settled, since at a charge of +1 a run didn't finish or didn't settle.", "The study goes on without counting those runs of the defect, so none of the numbers below is settled. That leaves no calculated state at a charge of +1, though one there may be stable. It may lie far lower, so any formation energy below may be far too high, and any charge beyond those that were calculated is a guess. As the Fermi level rises through the gap, the defect's charge goes from 0 to −1. (0/−1) lies 1.27 eV above the valence-band top and 2.48 eV below the conduction-band bottom. A missing state could only deepen the acceptor level.", "At a charge of −1, it has 3 La at 2.32 to 2.40 Å and 2 O at 3.33 to 3.39 Å, where S had 4 La at 2.93 Å and 2 O at 3.34 Å (of which 1 La is now 3.42 Å away), and lies 0.4 Å off the site. At a charge of 0, with one unpaired electron and 91% of the atoms' spin on one N, it has 4 La at 2.65 to 2.94 Å and 2 O at 3.33 Å, where S had 4 La at 2.93 Å and 2 O at 3.34 Å.", "Formation energy, not settled: 2.43 eV with the Fermi level in mid-gap (3.04 eV at the valence-band top and 0.56 eV at the conduction-band bottom), under the conditions of growth that favour the defect most, with chemical potentials, counted from the elements at 0 K, of −1.03 eV for N and −1.87 eV for S, in equilibrium with N₂ gas at 1000 K and 1 bar, solid La₂Si₂O₇ from the Materials Project, solid Si₃N₄ from the Materials Project and solid La₂O₂S from the Materials Project.", "At a charge of 0 the defect can capture an electron from the conduction-band bottom, which frees 2.48 eV. Its luminescence isn't settled, since its levels aren't, so these numbers are only for information. The atoms then move, by 9.4 amu^½ Å in mass-weighted distance, and give 1.12 eV to phonons, so the emission peaks at 1.36 eV. Of that relaxation, 0.34 eV is the correction for the cell's size, mostly for the ions' polarisation beyond it. The motion and its forces are only those within the cell. By the forces that set off that motion, the phonons' mean energy is 22 meV, and so the Huang–Rhys factor is 50. That makes the band 0.37 eV wide at half its height in the cold, and 0.58 eV at 300 K. The two states' parabolas cross 0.41 eV up, which is the classical barrier to capture without light. Any error in HSE06's gap passes into these energies.", "At a charge of +1 at least one starting structure didn't settle, or rearranged the whole cell, and is left out. Much of the conduction-band bottom lies on La, whose 4f levels r²SCAN misplaces, so the defect's levels are less sure than usual."]}, "run_times": {"this_property": ["Our DFT code, r²SCAN single point (64 atoms, 2×2×2 k-mesh): 18 s on 4 vCPUs (AMD EPYC 9R45).", "Our DFT code, HSE06 single point with band energies (64 atoms, 2×2×2 k-mesh, bands at 1 k-point): 7.5 min on 32 vCPUs (Intel Xeon).", "Our DFT code, r²SCAN single point with band energies (64 atoms, 16 k-points, bands at 4 k-points): 15 s on 16 vCPUs (Intel Xeon).", "Our DFT code, r²SCAN DFPT Γ-point phonons, permittivity and Born charges with their ground state (64 atoms, 16 k-points, further k-points of its own for the field's response): 5.3 min on 16 vCPUs (AMD EPYC).", "pydefect, finite-size charge corrections, 10 runs: 2 to 3 s each on 4 vCPUs, summing to 21 s.", "Its runs, timed or not, include those on the perfect crystal, and any on an element, but not those behind its hull of competing phases."]}}